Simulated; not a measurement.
{"formula": "BaTeS3", "space_group": "Pnma", "property": "point defect", "of": {"defect": "interstitial Ba"}, "method": {"name": "DD-RSH-CAM supercell at one k-point, with the atoms held where r²SCAN+rVV10 left them after a search in PBEsol, and corrected for its size", "program": "VASP 6.6.1, with our DFT code for the band gap and the permittivities, and pydefect 0.10.1 for the correction"}, "notes": ["Charges from +2 to 0 were calculated, in a supercell of 60 atoms whose images lie 10.2 Å apart. There, at one mean-value k-point, away from Γ, VASP relaxed seven defect structures with PBEsol, and then, with r²SCAN+rVV10, the best at each charge that the defect held. A relaxation stops, often at its first step in the second functional, once it is predicted to gain under 4 meV more in the first or 8 meV in the second, and that gain is counted. One that runs out of steps may have up to 50 meV left. The size correction (after Kumagai and Oba) uses a static permittivity of 11.0 to 17.4 by axis.", "Only its likeliest places were calculated, so a lower one may have been missed. Only the nearest neighbours are listed, so longer bonds may be left out.", "The remaining notes are on the crystal's structure and ground state.", "The gap in r²SCAN+rVV10 is typically 20 to 30% too narrow, by our tests."], "caution": "Some of these results are doubtful; see the notes after them.", "structure": {"cell": {"a": 7.435, "b": 6.912, "c": 10.981}, "sites": [["Ba", "4c", 0.245, 0.25, 0.0869], ["Te", "4c", 0.4767, 0.25, 0.7552], ["S", "4c", 0.1309, 0.25, 0.5556], ["S", "8d", 0.1232, 0.514, 0.8416]], "relaxed_in": "r²SCAN+rVV10", "starting_structure": "a calculated one from the Materials Project"}, "values": {"host_band_gap_eV": 3.13, "stable_charges": [2, 0], "further_charges_may_be_stable": true, "transition_levels": [{"charges": "+2/0", "above_valence_band_eV": 1.8, "below_conduction_band_eV": 1.33}]}, "ground_state": {"method": "r²SCAN+rVV10", "program": "our DFT code", "energy_above_hull_meV_per_atom": 0, "magnetic_order": "none"}, "notes_on_the_results": {"notes": ["VASP then ran DD-RSH-CAM on three of the defect's structures and on the perfect cell, with the atoms held. Those are the states that were stable in r²SCAN or might become so, and the hybrid hasn't tested any other charge. The valence-band top is the perfect cell's highest level, moved by r²SCAN's step from its k-point to the true top, and the gap of 3.1 eV is DD-RSH-CAM's by our DFT code. These values leave out spin–orbit coupling, which narrows the ground state's gap by 0.03 eV. DD-RSH-CAM's share of exact exchange falls from 100% at short range to 17% at long range, which is the inverse of the crystal's electronic permittivity, and is half way between at 0.4 Å.", "As the Fermi level rises through the gap, the defect's charge goes from +2 to 0. (+2/0) lies 1.80 eV above the valence-band top and 1.33 eV below the conduction-band bottom. It takes more than one electron at once (negative U), and there the charge +1 lies 0.31 eV higher. No negative state was found to be stable in the gap.", "Counting from the valence-band top, the study from r²SCAN+rVV10's energies, in HSE06's gap of 2.7 eV, has (+2/0) at 1.49 eV. That puts (+2/0) 1.19 eV below HSE06's conduction-band bottom.", "At a charge of +2, it has 7 S at 2.91 to 3.33 Å, 1 Ba at 3.44 Å and 1 Te at 3.52 Å, and one Ba atom has moved 1.1 Å away from it. At a charge of 0, it has 7 S at 2.84 to 3.25 Å and 1 Ba at 3.44 Å, and one S atom has moved 1.5 Å off its site.", "No run was made at a negative charge, since the search stops where PBEsol shows no level of the defect's own for more electrons, so such a state isn't ruled out."], "on_the_method": {"known_error": "This sort of defect wasn't checked systematically, but donors' levels deeper than 0.1 eV were 0.4 eV from measured ones on average, and anion vacancies' 0.2 eV."}}, "run_times": {"this_property": ["Our DFT code, r²SCAN DFPT permittivity and Born charges with their ground state (20 atoms, 36 k-points, 75-point k-mesh for the density and further k-points of its own for the field's response): 75 s on 16 vCPUs (AMD EPYC).", "Our DFT code, RPA@r²SCAN dielectric matrix at one q-point with its ground state (20 atoms, 2 k-points, 2,354 empty bands, 100 eV screening cutoff): 2.4 min on 16 vCPUs (AMD EPYC).", "Our DFT code, DD-RSH-CAM single point (20 atoms, 24 k-points): 1.7 min on 32 vCPUs (AMD EPYC).", "Our DFT code, DD-RSH-CAM's screened stand-in single point with band energies (20 atoms, 24 k-points, bands at 3 k-points): 3.0 min on 32 vCPUs (AMD EPYC).", "Our DFT code, r²SCAN single point, 2 runs (20 atoms): 11 s (24 k-points) and 19 s (72 k-points) on 4 vCPUs (AMD EPYC).", "Our DFT code, r²SCAN single point with band energies, 2 runs (20 atoms, 24 k-points): 7 s (bands at 16 k-points) and 10 s (bands at 44 k-points) on 16 vCPUs (AMD EPYC).", "Our DFT code, r²SCAN single point with band energies (20 atoms, 24 k-points, bands at 14 k-points): 16 s on 4 vCPUs (AMD EPYC).", "Our DFT code, HSE06 single point with band energies (20 atoms, 24 k-points, bands at 3 k-points): 2.4 min on 32 vCPUs (AMD EPYC).", "Our DFT code, r²SCAN single point with band energies (20 atoms, 54 k-points, bands at 4 k-points): 27 s on 4 vCPUs (AMD EPYC).", "Our DFT code, r²SCAN DFPT Γ-point phonons, permittivity and Born charges with their ground state (20 atoms, 36 k-points, 75-point k-mesh for the density and further k-points of its own for the field's response): 2.1 min on 16 vCPUs (AMD EPYC).", "Our DFT code, r²SCAN DFPT Γ-point phonons with their ground state (20 atoms, 96 k-points): 2.2 min on 16 vCPUs (AMD EPYC).", "pydefect, finite-size charge corrections, 9 runs: 2 s each on 4 vCPUs, summing to 18 s.", "Its runs, timed or not, include those on the perfect crystal, and the semilocal search for the defect's structures."]}}